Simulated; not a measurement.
{"material": "Ir(111) on Ta-ended TaB₂(0001) (aluminium diboride structure)", "family": "metal films on ceramics with which they would react", "design": {"metal": "Ir(111)", "substrate": "TaB2(0001):Ta"}, "interface": "Ir(111) on Ta-ended TaB₂(0001) (aluminium diboride structure)", "metal_structure": "fcc", "model": "A clean film on a clean face, at 0 K. It is strained to a common cell with at least six of its atoms to a layer, and never to a smaller one or a multiple of that, even where the two lattices match, so it usually meets the face at many different sites. The work of adhesion is the work to part them, or twice the metal's surface energy if that is less. The contact angle follows from it by the Young–Dupré equation.", "method": "r²SCAN+rVV10 with PAW at 450 eV, in the DFT code. The learned potential PET-MAD searched for the face's reconstruction and the film's placing, and DFT relaxed the lowest that it found, with the ceramic's lower half held and the film's outer layers rigid. There is no dipole correction. Each material's crystal and surface energy, and an insulator's band edges, were calculated once beforehand, and aren't among this design's timed runs.", "check_against_measurements": {"summary": "This method failed its check. On 45 pairs that would react, changes in the work of adhesion were 1.3 J/m² from those of liquid drops, mostly read at second hand, where 0.45 was allowed and predicting none gives 0.94. Under half of the large changes had the right sign. The drops' works were divided by 0.78, for temperature. A real drop lies on the products of its reaction, while this film lies on the unreacted crystal. The angle was not scored, and the height and any barrier are unchecked.", "properties": {}}, "work_of_adhesion_J_per_m2": 5.81, "work_to_part_J_per_m2": 6.51, "work_to_part_before_sides_relax_J_per_m2": 6.9, "work_to_part_by_PET_MAD_J_per_m2": 5.45, "given_back_as_sides_relax_J_per_m2": {"film": 0.26, "ceramic": 0.14}, "contact_angle_degrees": 0, "metal_surface_energy_J_per_m2": 2.91, "ceramic_surface_energy_mean_of_both_faces_J_per_m2": 2.98, "first_layer_above_highest_ceramic_atom_angstrom": 2.24, "first_layer_to_nearest_ceramic_atom": {"Ir–B": {"least_angstrom": 3.81, "mean_angstrom": 3.92, "film_atoms": 9, "film_atoms_near_the_least": 9, "near_means_within_angstrom": 0.35}, "Ir–Ta": {"least_angstrom": 2.48, "mean_angstrom": 2.57, "film_atoms": 9, "film_atoms_near_the_least": 9, "near_means_within_angstrom": 0.35}}, "in_the_top_angstrom_of_a_cell_of_the_bare_face": "1 Ta", "area_angstrom2": 57.7, "film_principal_strains": [0.0039, 0.0039], "angle_as_laid_between_film_shortest_in_plane_bond_and_face_shortest_repeat_degrees": 19.1, "k_mesh": [4, 4, 1], "structure_relaxed_by_PET_MAD": {"cell_angstrom": [[-6.172, -5.346, 0.0], [1.543, -8.018, 0.0], [0.0, 0.0, 28.148]], "elements": ["B", "B", "B", "B", "B", "B", "B", "B", "B", "B", "B", "B", "B", "B", "Ta", "Ta", "Ta", "Ta", "Ta", "Ta", "Ta", "B", "B", "B", "B", "B", "B", "B", "B", "B", "B", "B", "B", "B", "B", "Ta", "Ta", "Ta", "Ta", "Ta", "Ta", "Ta", "B", "B", "B", "B", "B", "B", "B", "B", "B", "B", "B", "B", "B", "B", "Ta", "Ta", "Ta", "Ta", "Ta", "Ta", "Ta", "Ir", "Ir", "Ir", "Ir", "Ir", "Ir", "Ir", "Ir", "Ir", "Ir", "Ir", "Ir", "Ir", "Ir", "Ir", "Ir", "Ir", "Ir", "Ir", "Ir", "Ir", "Ir", "Ir", "Ir", "Ir", "Ir", "Ir", "Ir", "Ir", "Ir", "Ir", "Ir", "Ir", "Ir", "Ir", "Ir"], "positions_angstrom": [[-3.087, -8.909, 5.5], [-4.63, -6.236, 5.5], [-1.544, -6.236, 5.5], [-3.087, -3.564, 5.5], [-0.0, -3.564, 5.5], [-0.0, -8.909, 5.5], [-4.63, -11.582, 5.5], [-1.543, -9.8, 5.5], [-3.086, -7.128, 5.5], [0.0, -7.128, 5.5], [-1.543, -4.455, 5.5], [-4.629, -9.8, 5.5], [0.0, -1.782, 5.5], [-4.629, -4.455, 5.5], [-3.086, -10.691, 7.149], [-4.629, -8.018, 7.149], [-1.543, -8.018, 7.149], [-3.086, -5.346, 7.149], [0.0, -5.346, 7.149], [-1.543, -2.673, 7.149], [-0.0, -0.0, 7.149], [-3.086, -8.909, 8.772], [-4.629, -6.236, 8.772], [-1.543, -6.236, 8.772], [-3.086, -3.564, 8.772], [0.0, -3.564, 8.772], [0.0, -8.909, 8.772], [-4.629, -11.582, 8.772], [-1.543, -9.8, 8.772], [-3.086, -7.127, 8.772], [-0.0, -7.127, 8.772], [-1.543, -4.455, 8.772], [-4.629, -9.8, 8.772], [-0.0, -1.782, 8.772], [-4.629, -4.455, 8.772], [-3.087, -10.693, 10.428], [-4.625, -8.012, 10.428], [-1.543, -8.016, 10.428], [-3.092, -5.345, 10.429], [0.001, -5.345, 10.43], [-1.539, -2.673, 10.428], [0.004, -0.006, 10.428], [-3.077, -8.907, 12.067], [-4.629, -6.234, 12.104], [-1.548, -6.232, 12.09], [-3.093, -3.556, 12.069], [0.009, -3.56, 12.092], [-0.003, -8.919, 12.068], [-4.629, -11.588, 12.089], [-1.542, -9.8, 12.086], [-3.08, -7.116, 12.092], [0.001, -7.125, 12.067], [-1.542, -4.456, 12.068], [-4.631, -9.797, 12.073], [0.006, -1.789, 12.097], [-4.64, -4.453, 12.098], [-3.1, -10.661, 13.684], [-4.569, -8.032, 13.692], [-1.517, -8.021, 13.68], [-3.089, -5.288, 13.688], [0.001, -5.35, 13.662], [-1.553, -2.705, 13.681], [1.49, -8.046, 13.687], [-5.668, -17.621, 15.888], [-6.176, -14.824, 15.928], [-5.126, -20.24, 15.888], [-3.691, -15.799, 16.089], [-4.061, -13.115, 16.097], [-3.119, -18.49, 15.905], [-7.721, -19.463, 16.068], [-8.166, -16.757, 15.908], [-7.293, -22.098, 15.901], [-6.172, -19.103, 18.234], [-6.694, -16.381, 18.24], [-5.703, -21.76, 18.242], [-4.151, -17.315, 18.243], [-4.669, -14.596, 18.278], [-3.604, -19.954, 18.242], [-8.263, -20.913, 18.272], [-8.705, -18.191, 18.271], [-7.707, -23.562, 18.242], [-6.7, -20.57, 20.434], [-7.214, -17.897, 20.434], [-7.728, -15.225, 20.434], [-4.642, -18.788, 20.434], [-5.156, -16.116, 20.434], [-5.671, -13.443, 20.434], [-2.585, -17.006, 20.434], [-3.099, -14.334, 20.434], [-3.613, -11.661, 20.434], [-5.671, -17.6, 22.648], [-6.185, -14.928, 22.648], [-5.156, -20.273, 22.648], [-3.613, -15.818, 22.648], [-4.128, -13.146, 22.648], [-3.099, -18.491, 22.648], [-7.728, -19.382, 22.648], [-8.243, -16.709, 22.648], [-7.214, -22.055, 22.648]]}, "structure_relaxed_by_DFT": {"cell_angstrom": [[-6.172, -5.346, 0.0], [1.543, -8.018, 0.0], [0.0, 0.0, 28.148]], "elements": ["B", "B", "B", "B", "B", "B", "B", "B", "B", "B", "B", "B", "B", "B", "Ta", "Ta", "Ta", "Ta", "Ta", "Ta", "Ta", "B", "B", "B", "B", "B", "B", "B", "B", "B", "B", "B", "B", "B", "B", "Ta", "Ta", "Ta", "Ta", "Ta", "Ta", "Ta", "B", "B", "B", "B", "B", "B", "B", "B", "B", "B", "B", "B", "B", "B", "Ta", "Ta", "Ta", "Ta", "Ta", "Ta", "Ta", "Ir", "Ir", "Ir", "Ir", "Ir", "Ir", "Ir", "Ir", "Ir", "Ir", "Ir", "Ir", "Ir", "Ir", "Ir", "Ir", "Ir", "Ir", "Ir", "Ir", "Ir", "Ir", "Ir", "Ir", "Ir", "Ir", "Ir", "Ir", "Ir", "Ir", "Ir", "Ir", "Ir", "Ir", "Ir", "Ir"], "positions_angstrom": [[-3.087, -8.909, 5.5], [-4.63, -6.236, 5.5], [-1.544, -6.236, 5.5], [-3.087, -3.564, 5.5], [-0.0, -3.564, 5.5], [-0.0, -8.909, 5.5], [-4.63, -11.582, 5.5], [-1.543, -9.8, 5.5], [-3.086, -7.128, 5.5], [0.0, -7.128, 5.5], [-1.543, -4.455, 5.5], [-4.629, -9.8, 5.5], [0.0, -1.782, 5.5], [-4.629, -4.455, 5.5], [-3.086, -10.691, 7.149], [-4.629, -8.018, 7.149], [-1.543, -8.018, 7.149], [-3.086, -5.346, 7.149], [0.0, -5.346, 7.149], [-1.543, -2.673, 7.149], [0.0, -0.0, 7.149], [-3.086, -8.909, 8.772], [-4.629, -6.236, 8.772], [-1.543, -6.236, 8.772], [-3.086, -3.564, 8.772], [0.0, -3.564, 8.772], [0.0, -8.909, 8.772], [-4.629, -11.582, 8.772], [-1.543, -9.8, 8.772], [-3.086, -7.127, 8.772], [0.0, -7.127, 8.772], [-1.543, -4.455, 8.772], [-4.629, -9.8, 8.772], [0.0, -1.782, 8.772], [-4.629, -4.455, 8.772], [-3.091, -10.694, 10.412], [-4.624, -8.012, 10.414], [-1.544, -8.015, 10.407], [-3.096, -5.343, 10.414], [0.0, -5.346, 10.416], [-1.538, -2.676, 10.409], [0.001, -0.009, 10.413], [-3.077, -8.913, 12.048], [-4.631, -6.238, 12.1], [-1.554, -6.233, 12.084], [-3.09, -3.555, 12.051], [0.011, -3.558, 12.087], [-0.01, -8.919, 12.052], [-4.63, -11.593, 12.081], [-1.542, -9.802, 12.087], [-3.08, -7.12, 12.078], [-0.004, -7.129, 12.048], [-1.543, -4.454, 12.05], [-4.628, -9.799, 12.057], [0.003, -1.789, 12.085], [-4.64, -4.456, 12.086], [-3.105, -10.667, 13.665], [-4.543, -8.047, 13.663], [-1.523, -8.016, 13.668], [-3.088, -5.26, 13.66], [-0.0, -5.355, 13.636], [-1.548, -2.712, 13.669], [1.458, -8.057, 13.657], [-5.688, -17.648, 15.829], [-6.19, -14.818, 15.888], [-5.098, -20.244, 15.833], [-3.708, -15.791, 16.026], [-4.05, -13.107, 16.029], [-3.133, -18.468, 15.843], [-7.719, -19.484, 15.995], [-8.161, -16.743, 15.871], [-7.292, -22.11, 15.869], [-6.179, -19.098, 18.162], [-6.691, -16.386, 18.167], [-5.702, -21.757, 18.169], [-4.144, -17.31, 18.172], [-4.668, -14.59, 18.197], [-3.601, -19.964, 18.168], [-8.272, -20.914, 18.19], [-8.701, -18.199, 18.191], [-7.712, -23.564, 18.169], [-6.699, -20.57, 20.353], [-7.213, -17.897, 20.353], [-7.728, -15.224, 20.353], [-4.641, -18.788, 20.353], [-5.156, -16.115, 20.353], [-5.67, -13.443, 20.353], [-2.584, -17.006, 20.353], [-3.098, -14.334, 20.353], [-3.613, -11.661, 20.353], [-5.67, -17.6, 22.567], [-6.184, -14.928, 22.567], [-5.156, -20.273, 22.567], [-3.613, -15.818, 22.567], [-4.127, -13.146, 22.567], [-3.098, -18.491, 22.567], [-7.728, -19.382, 22.567], [-8.242, -16.709, 22.567], [-7.213, -22.055, 22.567]]}, "work_of_adhesion_is_capped": "The calculated work to part is larger than the metal's own work of cohesion, so the work of adhesion is the latter. The work to part is the interface's, and a margin of under about 0.1 J/m² doesn't settle which would break first.", "notes_on_the_results": {"warnings": ["By PET-MAD's energies of known phases, these two would react, by 0.14 eV an atom. This is their contact before any new phase has grown."]}, "run_times": ["search of a film's placings with PET-MAD (99 atoms): 28 s on 16 vCPUs (AMD EPYC).", "r²SCAN+rVV10 relaxation of a slab, 5 runs (36 to 99 atoms): 43 to 177 s each on 16 vCPUs (AMD EPYC, Intel Xeon)."]}